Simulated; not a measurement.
{"material": "amorphous SiO₂/largely crystalline HfO₂ with an oxide layer of 75% Nb and 25% Li", "family": "dipole layers between amorphous silica and largely crystalline hafnia", "design": {"dopant": "Li", "codopant": "Nb", "share": 75}, "added_cations_1e14_per_cm2": {"Li": 1.81, "Nb": 5.44}, "method": "Learned potentials made this structure. NEP89 quenched the two films, and PET-MAD relaxed them, and then, with every mass set to 25 u, melted the middle of the stack at 5000 K, held it at 3200 K for 4.5 ps, cooled it to 1400 K in 9 ps and then to 100 K, and relaxed it. r²SCAN at 500 eV (PAW, Γ point, dipole correction) then relaxed it for up to 12 steps, towards 0.12 eV/Å. Atoms tagged 0 stayed where the potentials put them, and those tagged 2 moved as one body. The undoped stacks' and crystalline oxides' values were calculated beforehand in the DFT code, with the same PAW files. A threshold shift is the vacuum step of a blank, which is the same stack with a layer of HfO₂, less this stack's.", "check_against_measurements": "This method missed its check: for six elements, differences between mean shifts were 0.32 V off, where 0.25 was allowed and predicting no change gives 0.44. That supports a large change's direction, and not its size. The other quantities are unchecked. No measured shift was compared for Li. No measured shift was compared for Nb.", "limits": "There is no silicon channel, gate metal or fixed charge, and the layer was put at the interface by hand. The potentials have no explicit long-range electrostatics. PET-MAD's energies favour large dipoles more than r²SCAN's do, so it probably exaggerates differences between layers. The slab's free faces can set its gap. The melt's height is fixed by an assumed volume for each oxide, which the added thickness mostly repeats.", "note": "This is one small glass. Its step scatters from glass to glass by 0.6 to 1.2 V, depending on the layer, so only the mean of many is a prediction. A state's shares are as the DFT code divides it among the atoms, and another division would give other shares.", "zero_of_the_shifts": "The blank only adds HfO₂ to HfO₂, which should shift nothing, yet its vacuum step lies 0.26 ± 0.05 V from that of the stack with no layer, for an unknown cause. So the zero of these shifts is unsure by about that much, and those from the blank were mostly more negative than the measured ones.", "threshold_shift_of_all_cells_V": {"mean": -0.38, "standard_error": 0.066, "cells": 128, "mean_from_the_stack_with_no_layer": -0.116}, "r2SCAN": {"vacuum_step_hafnia_less_silica_eV": -0.51, "slab_gap_eV": 3.212, "highest_filled_state_shares": {"Si": 0.0, "O": 0.95, "Hf": 0.05, "Li": 0.0, "Nb": 0.0}, "lowest_empty_state_shares": {"Si": 0.01, "O": 0.31, "Hf": 0.01, "Li": 0.0, "Nb": 0.66}, "threshold_shift_V": -1.274, "largest_force_left_eV_per_angstrom": 0.068, "dopants": {"Li": {"effective_coordination_number": 3.42, "oxygen_bond_angstrom": 1.925, "share_of_its_oxygens_on_Si": 0.62, "share_of_its_oxygens_on_Hf": 0.25}, "Nb": {"effective_coordination_number": 4.48, "oxygen_bond_angstrom": 1.912, "share_of_its_oxygens_on_Si": 0.35, "share_of_its_oxygens_on_Hf": 0.54}}, "Si_O_Si_bridges": 39, "oxygens_on_one_Si": 18, "O_O_bonds": 0}, "structure_from_the_learned_potentials": {"cell_angstrom": [10.5, 10.5, 29.0], "elements": "Si Si Si O O Si O Si O O O O O Si O Si O Si O O O Si O O Si O O O O O Si Si Si O Si Si O Si O O O O Si O Si O O O O O Si Si O O O Si Si O O O Si O O Si O O O O O O O O O O Hf O Hf Hf Hf O O Hf O O O O O O Hf Hf O Hf Hf O O Hf Hf O O Hf Hf Hf O O O Hf O Hf O Hf Hf O O O O O Hf O O Hf O O O O O O O O O O Hf O O O O O Hf O O Hf O O O Hf O Li O O O Nb Nb O O Nb O O Li O O O O O Nb Nb O O Nb O", "tags": "011111111000010101011101111100100011001111100111110000000001000010010111211122221121122112212122121221212111221211121122111121211211222121222221111111111111111111111111", "positions_angstrom": [[6.223, 4.49, 6.431], [6.228, 4.252, 9.526], [8.475, 2.556, 10.495], [2.548, 3.16, 10.792], [8.617, 1.937, 11.966], [1.849, 4.694, 10.786], [1.02, 4.865, 9.378], [0.087, 8.302, 12.808], [8.751, 5.707, 15.888], [4.187, 0.811, 5.78], [7.568, 8.087, 5.882], [6.368, 3.982, 7.959], [7.666, 4.291, 5.683], [3.518, 7.339, 11.186], [9.73, 7.758, 7.363], [5.43, 1.931, 13.737], [4.166, 2.169, 7.974], [9.472, 2.039, 13.323], [9.373, 4.705, 7.617], [6.624, 9.879, 10.554], [6.432, 8.372, 13.021], [2.948, 7.212, 17.099], [4.89, 8.663, 6.235], [0.318, 8.337, 11.209], [7.625, 7.417, 12.507], [5.921, 5.787, 9.657], [7.417, 5.929, 13.103], [7.61, 7.363, 10.849], [3.679, 10.112, 8.074], [10.27, 10.38, 7.091], [7.361, 10.474, 9.261], [9.988, 9.17, 8.105], [6.169, 7.696, 6.691], [6.127, 0.39, 8.256], [6.344, 7.303, 9.842], [4.056, 2.557, 11.022], [9.416, 6.224, 5.334], [9.2, 7.764, 5.828], [9.901, 3.098, 9.953], [2.998, 5.858, 10.829], [0.612, 9.7, 13.47], [0.99, 7.179, 13.566], [1.329, 9.298, 10.318], [8.571, 9.499, 8.782], [10.389, 3.931, 8.63], [5.027, 7.81, 10.708], [8.042, 1.41, 9.497], [7.509, 3.829, 10.409], [2.756, 8.541, 10.488], [9.031, 8.006, 13.057], [9.216, 4.729, 5.987], [3.746, 9.859, 6.454], [6.428, 7.874, 8.314], [5.076, 3.48, 5.825], [2.205, 9.547, 5.913], [0.645, 10.102, 5.757], [0.906, 2.618, 6.088], [0.977, 9.071, 8.725], [0.717, 1.18, 5.286], [4.991, 3.525, 10.197], [3.995, 2.358, 6.354], [5.842, 6.102, 6.393], [2.51, 2.918, 5.962], [4.596, 0.791, 8.737], [4.332, 1.053, 10.344], [0.59, 2.769, 7.708], [10.373, 3.712, 5.411], [1.338, 0.276, 10.833], [10.183, 8.895, 5.062], [3.626, 7.595, 12.803], [4.415, 2.57, 12.596], [1.653, 7.311, 16.088], [9.772, 4.645, 22.115], [1.332, 0.629, 20.303], [8.065, 5.076, 17.659], [8.284, 2.796, 16.466], [1.023, 0.51, 22.408], [6.272, 8.418, 23.505], [2.768, 3.172, 23.508], [6.272, 9.892, 22.116], [4.847, 6.036, 20.147], [6.1, 2.67, 16.466], [6.271, 1.92, 21.923], [0.883, 3.268, 20.179], [2.034, 3.132, 18.025], [4.52, 1.875, 23.881], [1.022, 1.88, 23.881], [8.346, 10.126, 16.861], [6.135, 2.183, 19.837], [9.772, 3.174, 23.508], [2.773, 9.895, 22.122], [0.948, 4.762, 18.628], [6.269, 3.171, 23.507], [0.966, 8.632, 19.611], [1.022, 7.128, 23.881], [9.775, 8.423, 23.51], [5.363, 9.686, 12.09], [2.772, 1.922, 21.922], [6.531, 4.634, 16.124], [4.522, 0.508, 22.407], [4.519, 5.757, 22.401], [10.016, 7.343, 19.811], [6.275, 7.169, 21.919], [4.341, 0.706, 20.3], [8.018, 1.876, 23.879], [7.795, 4.664, 14.526], [4.012, 7.055, 15.821], [2.757, 1.864, 16.534], [8.023, 7.125, 23.874], [1.021, 5.762, 22.405], [6.494, 7.274, 19.809], [1.018, 4.322, 23.934], [2.849, 0.692, 18.201], [0.912, 5.865, 20.268], [2.345, 2.479, 14.515], [4.52, 4.316, 23.929], [2.636, 9.637, 19.55], [6.0, 9.066, 18.925], [9.778, 1.924, 21.924], [2.772, 8.421, 23.508], [6.356, 1.196, 18.024], [6.4, 6.245, 18.101], [4.381, 3.349, 19.817], [10.036, 6.265, 18.073], [8.02, 4.318, 23.93], [8.412, 8.543, 19.339], [9.774, 9.895, 22.121], [7.661, 0.58, 20.268], [9.054, 1.037, 14.493], [6.271, 4.642, 22.116], [2.649, 2.138, 19.782], [9.418, 1.18, 18.527], [4.523, 7.123, 23.874], [2.77, 7.172, 21.921], [9.782, 7.174, 21.922], [9.594, 3.863, 18.505], [8.02, 5.757, 22.403], [4.787, 1.58, 15.209], [2.769, 4.644, 22.119], [8.022, 0.507, 22.408], [4.524, 9.565, 23.932], [8.02, 9.567, 23.933], [1.024, 9.57, 23.938], [4.77, 4.878, 18.479], [9.479, 3.604, 13.843], [0.933, 1.967, 10.89], [6.518, 3.703, 18.42], [2.884, 5.768, 17.92], [0.965, 4.665, 12.127], [1.174, 3.891, 13.981], [7.519, 10.088, 18.625], [0.574, 1.948, 12.964], [0.774, 4.608, 15.542], [9.598, 2.448, 19.892], [8.112, 6.104, 20.206], [2.836, 5.1, 13.988], [10.454, 6.45, 16.127], [6.587, 2.966, 14.232], [6.132, 0.683, 13.034], [7.969, 3.098, 20.362], [3.495, 10.387, 12.792], [4.287, 3.271, 17.052], [2.728, 6.855, 14.374], [9.338, 1.247, 16.44], [2.478, 0.064, 15.348], [3.268, 8.39, 18.119], [2.001, 0.474, 13.671], [0.609, 1.597, 16.362]]}, "structure_after_r2SCAN": {"cell_angstrom": [10.5, 10.5, 29.0], "elements": "Si Si Si O O Si O Si O O O O O Si O Si O Si O O O Si O O Si O O O O O Si Si Si O Si Si O Si O O O O Si O Si O O O O O Si Si O O O Si Si O O O Si O O Si O O O O O O O O O O Hf O Hf Hf Hf O O Hf O O O O O O Hf Hf O Hf Hf O O Hf Hf O O Hf Hf Hf O O O Hf O Hf O Hf Hf O O O O O Hf O O Hf O O O O O O O O O O Hf O O O O O Hf O O Hf O O O Hf O Li O O O Nb Nb O O Nb O O Li O O O O O Nb Nb O O Nb O", "tags": "011111111000010101011101111100100011001111100111110000000001000010010111211122221121122112212122121221212111221211121122111121211211222121222221111111111111111111111111", "positions_angstrom": [[6.223, 4.49, 6.431], [6.229, 4.271, 9.52], [8.469, 2.582, 10.434], [2.547, 3.182, 10.693], [8.532, 1.945, 11.896], [1.874, 4.718, 10.703], [1.032, 4.892, 9.309], [0.039, 8.354, 12.755], [8.716, 5.819, 15.756], [4.187, 0.811, 5.78], [7.568, 8.087, 5.882], [6.368, 3.982, 7.959], [7.666, 4.291, 5.683], [3.532, 7.342, 11.137], [9.73, 7.758, 7.363], [5.35, 1.983, 13.702], [4.166, 2.169, 7.974], [9.422, 2.072, 13.229], [9.373, 4.705, 7.617], [6.648, 9.971, 10.585], [6.415, 8.409, 12.992], [2.83, 7.445, 16.961], [4.89, 8.663, 6.235], [0.188, 8.454, 11.151], [7.596, 7.447, 12.478], [5.871, 5.794, 9.685], [7.362, 5.945, 13.002], [7.591, 7.412, 10.818], [3.679, 10.112, 8.074], [10.27, 10.38, 7.091], [7.373, 10.5, 9.261], [9.988, 9.17, 8.105], [6.169, 7.696, 6.691], [6.127, 0.39, 8.256], [6.327, 7.308, 9.828], [4.028, 2.551, 10.977], [9.416, 6.224, 5.334], [9.2, 7.764, 5.828], [9.926, 3.104, 9.955], [3.051, 5.85, 10.755], [0.556, 9.734, 13.446], [1.003, 7.208, 13.39], [1.3, 9.33, 10.31], [8.571, 9.499, 8.782], [10.389, 3.931, 8.63], [5.003, 7.889, 10.616], [8.062, 1.453, 9.404], [7.557, 3.894, 10.346], [2.677, 8.504, 10.504], [9.002, 8.004, 13.054], [9.216, 4.729, 5.987], [3.746, 9.859, 6.454], [6.428, 7.874, 8.314], [5.076, 3.48, 5.825], [2.205, 9.547, 5.913], [0.645, 10.102, 5.757], [0.906, 2.618, 6.088], [0.977, 9.071, 8.725], [0.717, 1.18, 5.286], [5.049, 3.469, 10.2], [3.995, 2.358, 6.354], [5.842, 6.102, 6.393], [2.51, 2.918, 5.962], [4.596, 0.791, 8.737], [4.301, 1.035, 10.334], [0.59, 2.769, 7.708], [10.373, 3.712, 5.411], [1.39, 0.31, 10.813], [10.183, 8.895, 5.062], [3.703, 7.604, 12.739], [4.322, 2.566, 12.554], [1.579, 7.522, 15.908], [9.656, 4.895, 21.921], [1.212, 0.889, 20.116], [7.949, 5.377, 17.564], [8.174, 2.911, 16.24], [0.907, 0.76, 22.214], [6.156, 8.668, 23.311], [2.652, 3.421, 23.313], [6.156, 10.142, 21.922], [4.728, 6.275, 19.97], [5.991, 2.883, 16.352], [6.156, 2.169, 21.728], [0.758, 3.531, 20.001], [1.926, 3.386, 17.856], [4.404, 2.125, 23.686], [0.906, 2.13, 23.686], [8.238, 10.28, 16.754], [6.038, 2.456, 19.674], [9.656, 3.423, 23.313], [2.657, 10.145, 21.927], [0.817, 5.015, 18.446], [6.153, 3.42, 23.313], [0.845, 8.899, 19.426], [0.906, 7.378, 23.687], [9.659, 8.672, 23.315], [5.329, 9.718, 12.084], [2.656, 2.172, 21.728], [6.468, 4.831, 15.99], [4.406, 0.758, 22.213], [4.404, 6.006, 22.206], [9.905, 7.616, 19.626], [6.159, 7.418, 21.724], [4.215, 0.941, 20.12], [7.902, 2.125, 23.684], [7.764, 4.721, 14.454], [3.938, 7.157, 15.749], [2.661, 2.102, 16.394], [7.907, 7.375, 23.68], [0.905, 6.011, 22.21], [6.367, 7.519, 19.625], [0.902, 4.572, 23.74], [2.737, 0.949, 18.044], [0.773, 6.122, 20.08], [2.292, 2.576, 14.358], [4.404, 4.566, 23.734], [2.524, 9.905, 19.386], [5.849, 9.294, 18.735], [9.662, 2.174, 21.73], [2.657, 8.67, 23.313], [6.228, 1.437, 17.884], [6.237, 6.518, 17.902], [4.275, 3.589, 19.628], [9.924, 6.55, 17.892], [7.904, 4.567, 23.736], [8.251, 8.804, 19.281], [9.658, 10.144, 21.926], [7.551, 0.851, 20.083], [8.987, 1.067, 14.381], [6.155, 4.892, 21.921], [2.538, 2.404, 19.61], [9.337, 1.403, 18.354], [4.407, 7.373, 23.68], [2.655, 7.422, 21.726], [9.666, 7.424, 21.727], [9.471, 4.098, 18.297], [7.905, 6.007, 22.209], [4.685, 1.705, 15.171], [2.653, 4.894, 21.924], [7.906, 0.756, 22.213], [4.408, 9.815, 23.738], [7.904, 9.816, 23.739], [0.908, 9.82, 23.743], [4.645, 5.136, 18.294], [9.439, 3.645, 13.733], [0.91, 1.983, 10.846], [6.422, 3.964, 18.267], [2.732, 6.017, 17.805], [0.951, 4.717, 12.013], [1.102, 3.976, 13.865], [7.369, 10.311, 18.464], [0.512, 1.986, 12.847], [0.742, 4.788, 15.39], [9.49, 2.694, 19.713], [7.985, 6.315, 19.949], [2.812, 5.152, 13.866], [10.353, 6.69, 15.937], [6.477, 3.069, 14.132], [6.061, 0.71, 13.06], [7.879, 3.366, 20.196], [3.444, 10.374, 12.795], [4.176, 3.544, 16.872], [2.71, 6.902, 14.268], [9.255, 1.406, 16.308], [2.373, 0.216, 15.305], [3.146, 8.634, 17.964], [1.937, 0.533, 13.608], [0.509, 1.861, 16.177]]}, "run_times": ["melt and quench of 2 cells with the learned potential PET-MAD, 64 runs (168 atoms): 2,368 to 6,025 s each on 4 vCPUs (AMD EPYC, Intel Xeon).", "r²SCAN relaxation, 128 runs (168 atoms): 86 to 1,017 s each on 16 vCPUs (AMD EPYC, Intel Xeon).", "HSE06 single point, 4 runs (168 atoms): 381 to 480 s each on 16 vCPUs (AMD EPYC)."]}